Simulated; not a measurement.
{"formula": "ScCoAs", "space_group": "P2_1/m", "property": "magnetic ground state among collinear orders", "method": {"name": "r²SCAN", "program": "dft", "known_error": "On metals of V to Ni other than oxides and halides in our tests, it told rightly whether a magnet has a net moment or is an antiferromagnet in 82 of 96, made strong magnets' net moments 14% too large on average, and gave moments to 13 of 22 that have no magnetic order. Its competing phases and elements may have used any of our builds. Put on one zero, their energies agreed within 0.13 meV per atom in nine of ten, but about one magnetic run in fifty ended in another state."}, "notes": ["The moments are spins alone, and a site's is that within a sphere whose radius is about 0.4 of its atom's shortest bond.", "A label such as Sc1 counts that element's sites, in the structure's order.", "Moments that are too large can reverse the polarisation's sign, as they do in iron.", "r²SCAN puts the magnetic metals Cr, Fe and Co too low in energy beside many of their compounds, so one that has been made can seem unstable, most of all where that element is among its competing phases.", "In our tests r²SCAN made most magnetic metals' net moments too large, a few by over half. A weak moment can be several times too large, and even a large one may not be real."], "caution": "Some of these results are doubtful; see the notes after them.", "structure": {"cell": {"a": 6.389, "b": 3.875, "c": 10.953, "beta": 90.07}, "sites": [["Sc", "2e", 0.0124, 0.25, 0.3008], ["Sc", "2e", 0.5102, 0.25, 0.3723], ["Sc", "2e", 0.6682, 0.25, 0.0755], ["Co", "2e", 0.0084, 0.25, 0.9132], ["Co", "2e", 0.1494, 0.25, 0.54], ["Co", "2e", 0.6522, 0.25, 0.7916], ["As", "2e", 0.2337, 0.25, 0.0934], ["As", "2e", 0.2743, 0.25, 0.7506], ["As", "2e", 0.7745, 0.25, 0.5741]], "relaxed_in": "r²SCAN", "starting_structure": "a calculated one from the Alexandria database"}, "values": {"magnetic_order": "ferromagnetic", "kind_of_order_is_decided_in_this_method": true, "net_moment_μB_per_formula_unit": 0.87, "magnetisation_T": 0.22, "site_moments_μB": {"Sc1": -0.12, "Sc2": -0.11, "Sc3": -0.17, "Co1": 1.25, "Co2": 1.05, "Co3": 1.11, "As1": 0.04, "As3": 0.04}, "spin_polarisation_at_fermi_level_percent": -65, "list_of_orders": [{"order": "parallel spins", "energy_meV_per_magnetic_atom": 0}, {"order": "spins opposed in none of the Co1–Co3 pairs at 2.64 Å, none of the Co1–Co1 pairs at 2.72 Å, all of the Co1–Co2 pairs at 4.19 Å and all of the Co2–Co3 pairs at 4.23 Å", "energy_meV_per_magnetic_atom": 21}, {"order": "spins opposed in none of the Co1–Co3 pairs at 2.64 Å, none of the Co1–Co1 pairs at 2.72 Å, none of the Co1–Co2 pairs at 4.19 Å and all of the Co2–Co3 pairs at 4.23 Å", "energy_meV_per_magnetic_atom": 27}, {"order": "spins opposed in all of the Co1–Co3 pairs at 2.64 Å, none of the Co1–Co1 pairs at 2.72 Å, all of the Co1–Co2 pairs at 4.19 Å and none of the Co2–Co3 pairs at 4.23 Å", "energy_meV_per_magnetic_atom": 37}]}, "ground_state": {"method": "r²SCAN", "program": "dft", "energy_above_hull_meV_per_atom": 153}, "notes_on_the_results": {"notes": ["By their coarse meshes of k-points, the list's energies can be several meV off.", "The polarisation is averaged over about 0.1 eV, and is negative since it favours the minority spin.", "Another structure of this formula, one built by analogy with a form of ScCoP, in space group Pnma, lies 20 meV per atom below the crystal.", "This is the lowest state found from 36 collinear starts. The list's distances and energies, per Co, are from rougher runs with fewer k-points, on the structure relaxed from parallel spins. With the two compared states relaxed and with the full k-points, the best other state lies 21 meV per Co higher. The list leaves out further states, from +38 up."]}}